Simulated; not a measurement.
{"formula": "BaZn6Ga12", "space_group": "R-3m", "property": "Bader charges", "method": {"name": "r²SCAN, with Bader's analysis of the density", "program": "our DFT code", "known_error": "In our tests on over 100 crystals, our DFT code's and VASP's mean charges of an element differed by 0.01 e in the median, and by about 0.3 e at most, in perchlorates, where our DFT code's match a calculation with all the electrons."}, "notes": ["A Bader charge is not an oxidation state: in a salt it's usually smaller, and in an alloy it also counts how the atoms share the space.", "Our own script averages the atoms' charges, and gives any maximum of the density on a bond between two like atoms of a non-metal or metalloid to those atoms.", "Electrons between the atoms, as in an electride, count as an atom's unless the density has a maximum there."], "structure": {"cell": {"a": 12.101, "c": 8.538}, "sites": [["Ba", "3a", 0, 0, 0], ["Zn", "18h", 0.1677, 0.8323, 0.5528], ["Ga", "18g", 0.3961, 0, 0.5], ["Ga", "18h", 0.0768, 0.9232, 0.3537]], "relaxed_in": "r²SCAN", "starting_structure": "a calculated one from the Alexandria database"}, "values": {"mean_charges_e": {"Ba": 1.28, "Zn": -0.06, "Ga": -0.08}, "mean_basin_volumes_Å3": {"Ba": 27.2, "Zn": 16.8, "Ga": 19.4}}, "ground_state": {"method": "r²SCAN", "program": "our DFT code", "energy_above_hull_meV_per_atom": 140, "magnetic_order": "none"}, "run_times": {"this_property": ["Our DFT code, r²SCAN single point with Bader charges (19 atoms, 224 k-points): 25 s on 16 vCPUs (Intel Xeon)."]}}